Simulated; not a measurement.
{"formula": "C6H8CdN10O2", "space_group": "Fdd2", "property": "spin–orbit splittings at the band edges", "method": {"name": "r²SCAN with spin–orbit coupling", "program": "dft", "known_error": "In our tests on 11 semiconductors with no atom heavier than tellurium, r²SCAN's split-off energies were typically 5% under the measured ones (in Carrier and Wei, arXiv:cond-mat/0403409), while its gaps are usually too narrow, and its spin splittings have had only one test against measurement (Sakano et al., arXiv:1205.3005)."}, "notes": ["The bands, and so the gap, were made self-consistent with spin–orbit coupling, with no atom moved.", "Coordinates of k are in the reciprocal axes of the conventional cell.", "The remaining notes are on the crystal's structure and ground state.", "The gap in r²SCAN+rVV10 is typically 20 to 30% too narrow, by our tests."], "values": {"r²SCAN_gap_without_the_coupling_eV": 4.7, "r²SCAN_gap_with_the_coupling_eV": 4.7, "valence_top_at": "near k = (0, 0, 0.33)", "conduction_bottom_at": "near k = (0.98, 0.98, 0.27)", "valence_spin_splitting_meV": 0, "conduction_spin_splitting_meV": 0}, "structure": {"cell": {"a": 16.035, "b": 19.308, "c": 7.395}, "sites": [["Cd", "8a", 0, 0, 0.0002], ["C", "16b", 0.0366, 0.1427, 0.7757], ["C", "16b", 0.1039, 0.3611, 0.4036], ["C", "16b", 0.1019, 0.1931, 0.7161], ["O", "16b", 0.0487, 0.0796, 0.7772], ["N", "16b", 0.0226, 0.1285, 0.2523], ["N", "16b", 0.0359, 0.3275, 0.3334], ["N", "16b", 0.0642, 0.1854, 0.2701], ["N", "16b", 0.0724, 0.0799, 0.1791], ["N", "16b", 0.1074, 0.4267, 0.4586], ["H", "16b", 0.0418, 0.2743, 0.318], ["H", "16b", 0.0749, 0.2402, 0.6603], ["H", "16b", 0.1111, 0.4583, 0.0842], ["H", "16b", 0.1435, 0.1682, 0.62]], "relaxed_in": "r²SCAN+rVV10", "starting_structure": "a measured one from the Crystallography Open Database"}, "ground_state": {"method": "r²SCAN+rVV10", "program": "dft", "energy_above_hull_meV_per_atom": 204, "magnetic_order": "none"}, "notes_on_the_results": {"notes": ["Without the coupling, neither edge is a threefold level that lies clear of the other bands, so no split-off energy is given.", "Spins at the valence edge: the band's two branches lie within 1 meV of each other. The edge is a valley away from the k-points at which time reversal makes them meet, so it has no linear coefficient.", "Spins at the conduction edge: the band's two branches lie within 1 meV of each other. The edge is a valley away from the k-points at which time reversal makes them meet, so it has no linear coefficient.", "The remaining notes are on the crystal's structure and ground state.", "Its volume ends 8% smaller and its cell's c ends 10% shorter than in the measured structure from which it began."]}, "run_times": {"this_property": ["r²SCAN single point, 2 runs (54 atoms): 14 s (3×3×3 k-mesh) and 27 s (81 k-points) on 16 vCPUs (AMD EPYC).", "r²SCAN single point with band energies, 2 runs (54 atoms, 3×3×3 k-mesh): 28 s (bands at 28 k-points) and 37 s (bands at 48 k-points) on 16 vCPUs (AMD EPYC).", "r²SCAN+SOC single point with band energies (54 atoms, 3×3×3 k-mesh, with a search for the band edges over many further k-points): 2.4 min on 16 vCPUs (AMD EPYC).", "Together these used 66 vCPU-minutes."]}}